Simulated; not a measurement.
{"formula": "V2Ni8Pd", "space_group": "P-1", "property": "Bader charges", "method": {"name": "r²SCAN, with Bader's analysis of the density", "program": "our DFT code", "known_error": "In our tests on over 100 crystals, our DFT code's and VASP's mean charges of an element differed by 0.01 e in the median, and by about 0.3 e at most, in perchlorates, where our DFT code's match a calculation with all the electrons."}, "notes": ["Sites are numbered by element in the order of the structure's list, and are given only where an element's atoms differ by 0.05 e or more.", "A Bader charge is not an oxidation state: in a salt it's usually smaller, and in an alloy it also counts how the atoms share the space.", "Our own script averages the atoms' charges, and gives any maximum of the density on a bond between two like atoms of a non-metal or metalloid to those atoms.", "Electrons between the atoms, as in an electride, count as an atom's unless the density has a maximum there."], "structure": {"cell": {"a": 4.327, "b": 5.641, "c": 5.654, "alpha": 107.36, "beta": 105.23, "gamma": 98.19}, "sites": [["V", "2i", 0.1071, 0.7973, 0.3658], ["Ni", "2i", 0.192, 0.6316, 0.7267], ["Ni", "2i", 0.2751, 0.4599, 0.094], ["Ni", "2i", 0.3558, 0.2709, 0.4553], ["Ni", "2i", 0.4462, 0.0906, 0.8045], ["Pd", "1a", 0, 0, 0]], "relaxed_in": "r²SCAN", "starting_structure": "a calculated one from the Alexandria database"}, "values": {"mean_charges_e": {"V": 1.13, "Ni": -0.22, "Pd": -0.5}, "charges_of_unlike_sites_e": {"Ni1": -0.19, "Ni2": -0.17, "Ni3": -0.25, "Ni4": -0.26}, "mean_basin_volumes_Å3": {"V": 9.2, "Ni": 11.3, "Pd": 14.7}}, "ground_state": {"method": "r²SCAN", "program": "our DFT code", "energy_above_hull_meV_per_atom": 77, "magnetic_order": "none"}, "run_times": {"this_property": ["Our DFT code, r²SCAN single point with Bader charges (11 atoms, 768 k-points): 76 s on 16 vCPUs (Intel Xeon)."]}}